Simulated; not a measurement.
{"series": "Adatoms on graphene under 3% of biaxial tension", "what_changes": "the adatom", "about": "These values are gathered from the members' own records, and the series may have further members that aren't given here. A pair of members is compared in the methods that have both. The methods disagree on it if two put it in opposite orders, each by more than any stated margin, and it's otherwise too close to tell if one is within that margin. Signs are counted likewise. A percentage is null where the mean size is within the margin. Agreement between methods doesn't show that they're right.", "quantities": [{"quantity": "barrier for hopping, in the easiest direction, in eV", "methods_and_checks": ["Plane-wave PAW in the DFT code. Sites and paths were searched on a learned potential that was corrected to each member's first method, and were converged in every semilocal one, while any hybrid's values are single points. A barrier for hopping is the highest saddle on the lowest route that was found from the adatom's lowest site to a copy of it, less that site's energy. On flat faces, mostly of metals, r²SCAN+rVV10's barriers have a median error of 26% against 87 measurements, which misses our mark of 20%. Only 9 of them weren't on metals."], "members": [{"member": "Al", "r²SCAN+rVV10": 0.102, "rev-vdW-DF2": 0.096, "PBEsol": 0.146}, {"member": "Ti", "note": "Its own record lists a doubt.", "r²SCAN+rVV10": 0.45}, {"member": "Mn", "note": "Its own record lists a doubt.", "r²SCAN+rVV10": 0.13}, {"member": "Co", "note": "Its own record lists a doubt.", "r²SCAN+rVV10": 0.151, "rev-vdW-DF2": 0.496, "PBEsol": 0.74}, {"member": "Ni", "note": "Its own record lists a doubt.", "r²SCAN+rVV10": 0.334, "rev-vdW-DF2": 0.266, "PBEsol": 0.457}, {"member": "Cu", "r²SCAN+rVV10": 0.011, "rev-vdW-DF2": 0.003, "PBEsol": 0.029}, {"member": "Mo", "note": "Its own record lists a doubt.", "r²SCAN+rVV10": 0.005, "rev-vdW-DF2": 0.383, "PBEsol": 0.637}, {"member": "Ru", "rev-vdW-DF2": 0.722, "PBEsol": 0.933}, {"member": "Ag", "r²SCAN+rVV10": 0.007, "rev-vdW-DF2": 0.002, "PBEsol": 0.014}, {"member": "Ta", "note": "Its own record lists a doubt.", "r²SCAN+rVV10": 0.686}, {"member": "W", "note": "Its own record lists a doubt.", "r²SCAN+rVV10": 0.028, "rev-vdW-DF2": 0.264, "PBEsol": 0.515}, {"member": "Ir", "r²SCAN+rVV10": 0.058, "rev-vdW-DF2": 0.001, "PBEsol": 0.177}, {"member": "Pt", "r²SCAN+rVV10": 0.183, "rev-vdW-DF2": 0.16, "PBEsol": 0.157}, {"member": "Au", "r²SCAN+rVV10": 0.033, "rev-vdW-DF2": 0.039, "PBEsol": 0.036}]}, {"quantity": "adsorption energy, in eV", "methods_and_checks": ["Plane-wave PAW in the DFT code. Sites and paths were searched on a learned potential that was corrected to each member's first method, and were converged in every semilocal one, while any hybrid's values are single points. An adsorption energy is from the clean slab and the free atom, and is negative where the atom binds. Against 26 measured adsorption energies of metal atoms, nearly all on metals, r²SCAN+rVV10's median error is 26% (0.53 eV; always guessing the measured median gives 15%), and it binds too strongly in 21. That misses our mark of 10%."], "members": [{"member": "Al", "r²SCAN+rVV10": -1.26, "rev-vdW-DF2": -1.343, "PBEsol": -1.509}, {"member": "Ti", "note": "Its own record lists a doubt.", "r²SCAN+rVV10": -1.805}, {"member": "Mn", "note": "Its own record lists a doubt.", "r²SCAN+rVV10": -0.65}, {"member": "Co", "note": "Its own record lists a doubt.", "r²SCAN+rVV10": -1.035, "rev-vdW-DF2": -1.502, "PBEsol": -2.141}, {"member": "Ni", "note": "Its own record lists a doubt.", "r²SCAN+rVV10": -1.539, "rev-vdW-DF2": -1.873, "PBEsol": -2.454}, {"member": "Cu", "r²SCAN+rVV10": -0.728, "rev-vdW-DF2": -0.508, "PBEsol": -0.695}, {"member": "Mo", "note": "Its own record lists a doubt.", "r²SCAN+rVV10": -0.414, "rev-vdW-DF2": -0.932, "PBEsol": -1.274}, {"member": "Ru", "r²SCAN+rVV10": -1.788, "rev-vdW-DF2": -2.195, "PBEsol": -2.732}, {"member": "Ag", "r²SCAN+rVV10": -0.289, "rev-vdW-DF2": -0.184, "PBEsol": -0.162}, {"member": "Ta", "note": "Its own record lists a doubt.", "r²SCAN+rVV10": -2.101}, {"member": "W", "note": "Its own record lists a doubt.", "r²SCAN+rVV10": -0.776, "rev-vdW-DF2": -1.181, "PBEsol": -1.525}, {"member": "Ir", "r²SCAN+rVV10": -1.442, "rev-vdW-DF2": -1.773, "PBEsol": -2.281}, {"member": "Pt", "r²SCAN+rVV10": -1.974, "rev-vdW-DF2": -2.08, "PBEsol": -2.352}, {"member": "Au", "r²SCAN+rVV10": -0.564, "rev-vdW-DF2": -0.436, "PBEsol": -0.491}]}]}